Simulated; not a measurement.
{"formula": "Sc3Mn2PdGe3", "space_group": "Amm2", "property": "plasma frequency and Fermi velocity", "method": {"name": "r²SCAN", "program": "The DFT code and BoltzTraP2 26.3.1", "known_error": "In our tests on 28 metals, its plasma frequencies missed the measured ones by 13% in the median and were mostly too high, most of all in the magnets Fe and FeSn, at 1.7 and 2.6 times the measured."}, "notes": ["BoltzTraP2 interpolated the bands from 816 irreducible k-points. The sums over the Fermi surface are at 300 K, without spin–orbit coupling. The plasma frequency is Drude's, unscreened. All electrons are taken to have one mean free path λ, which isn't calculated. Correlations that make electrons heavier are left out.", "These are the figures of the magnetic order that is given, and can change much with that order.", "The remaining notes are on the crystal's structure and ground state.", "r²SCAN can give a metal moments that are too large, or that the real one lacks, and can choose the wrong order."], "values": {"plasma_frequency_eV": 1.39, "rms_fermi_velocity_1e5_m_per_s": 1.91, "resistivity_times_mean_free_path_1e-16_ohm_m2": 51.3, "lowest_plasma_frequency_eV": 0.74, "highest_plasma_frequency_eV": 2.13, "resistivity_times_mean_free_path_along_best_axis_1e-16_ohm_m2": 22.3, "resistivity_times_mean_free_path_along_worst_axis_1e-16_ohm_m2": 174}, "structure": {"cell": {"a": 3.98, "b": 11.641, "c": 6.713}, "sites": [["Sc", "2a", 0, 0, 0], ["Sc", "4d", 0, 0.2083, 0.3588], ["Mn", "4e", 0.5, 0.1202, 0.6929], ["Pd", "2b", 0.5, 0, 0.3211], ["Ge", "2a", 0, 0, 0.5761], ["Ge", "4e", 0.5, 0.1692, 0.0686]], "relaxed_in": "r²SCAN", "starting_structure": "a calculated one from the Open Quantum Materials Database"}, "ground_state": {"method": "r²SCAN", "program": "dft", "energy_above_hull_meV_per_atom": 0, "magnetic_order": "antiferromagnetic"}, "notes_on_the_results": {"notes": ["The plasma frequency is 2.13 eV along a, 0.85 along c and 0.74 along b, with a root mean square of 1.39. On their own k-mesh, these sums have 0.35 states per eV and atom at the Fermi level.", "The resistivity times λ is 22.3 × 10⁻¹⁶ Ω m² along a, 128 along c and 174 along b, with a harmonic mean of 51.3."]}, "run_times": {"this_property": ["r²SCAN single point with band energies, 8 runs (18 atoms, 270 k-points, spin-polarised): from 56 s (bands at 54 k-points) to 3.1 min (bands at 320 k-points) on 16 vCPUs (AMD EPYC), summing to 19 min.", "BoltzTraP2, band interpolation and Boltzmann transport, 4 runs (18 atoms, 20 bands): from 6 s (132 irreducible k-points) to 11 s (816 irreducible k-points) on 4 vCPUs (AMD EPYC), summing to 31 s.", "Together these used 5.1 vCPU-hours."]}}